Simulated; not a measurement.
{"series": "Core levels after a step on α-cristobalite SiO₂(101) with 4.9 single silanols per nm²: first SbL₃ binds at O–H and loses L as HL; and in this step an H atom takes the grafted group's L, as HL", "what_changes": "the ligand L", "about": "These values are gathered from the members' own records, and the series may have further members that aren't given here. A pair of members is compared in the methods that have both. The methods disagree on it if two put it in opposite orders, each by more than any stated margin, and it's otherwise too close to tell if one is within that margin. Signs are counted likewise. A percentage is null where the mean size is within the margin. Agreement between methods doesn't show that they're right.", "quantities": [{"quantity": "Sb 3d5/2 binding energy from the clean face's vacuum level, in eV", "methods_and_checks": ["Plane-wave PAW DFT in VASP 6.6.1, as the difference of total energies with and without a core hole, corrected on a surface for the hole's periodic images. Each functional takes the same structure, which r²SCAN+rVV10 in our DFT code relaxed, mostly from a learned potential's proposal. Each element's binding energies are tied to one measured line, so the functionals' agreement on their size shows little, and it's their changes between members that test them. The runs have a frozen core, and on our test molecules r²SCAN's 2p shifts of Al, Si, P and S were on average 6 to 7% larger than all-electron PySCF's, by up to 0.6 eV, and some metals' were off by as large a share or more. A small shift whose initial- and final-state parts nearly cancel can be off by a larger one. A member with unlike atoms of an element gives the sort that its note names. Unless the quantity names an element, that atom can be of another element from one member to the next, as the one that binds comes first. Outside metals each face has its own zero, its vacuum level, so a change of binding energy between faces includes that of their potentials, and spectra wouldn't show it as it stands. Members can differ in their site and coverage, and their own records have the known errors."], "members": [{"member": "Cl", "note": "3d5/2 of Sb in ClSb, bonded to Cl, and to O of the surface; its own record has a doubt; its sort is unchecked against measurements. Its energy was slow to settle, probably as electrons drifted into a level that the hole pulls down, so every functional's value may include some or all of that transfer.", "r²SCAN": 536.24, "HSE06": 536.4, "PBEsol": 536.15}, {"member": "NMe₂", "note": "3d5/2 of Sb in C2H6NSb, bonded to N, and to O of the surface; its own record has a doubt; its sort is unchecked against measurements. Its energy was slow to settle, probably as electrons drifted into a level that the hole pulls down, so every functional's value may include some or all of that transfer.", "HSE06": 535.19, "PBEsol": 535.03}, {"member": "OEt", "note": "3d5/2 of Sb in C2H5OSb, bonded to O, and to O of the surface; its own record has a doubt; its sort is unchecked against measurements. Its energy was slow to settle, probably as electrons drifted into a level that the hole pulls down, so every functional's value may include some or all of that transfer.", "HSE06": 535.76, "PBEsol": 535.55}]}, {"quantity": "shift from the substrate's own line, of a surface atom that the species has changed, in eV", "methods_and_checks": ["Plane-wave PAW DFT in VASP 6.6.1, as the difference of total energies with and without a core hole, corrected on a surface for the hole's periodic images. Each functional takes the same structure, which r²SCAN+rVV10 in our DFT code relaxed, mostly from a learned potential's proposal. Each element's binding energies are tied to one measured line, so the functionals' agreement on their size shows little, and it's their changes between members that test them. The runs have a frozen core, and on our test molecules r²SCAN's 2p shifts of Al, Si, P and S were on average 6 to 7% larger than all-electron PySCF's, by up to 0.6 eV, and some metals' were off by as large a share or more. A small shift whose initial- and final-state parts nearly cancel can be off by a larger one. A member with unlike atoms of an element gives the sort that its note names. Unless the quantity names an element, that atom can be of another element from one member to the next, as the one that binds comes first. Outside metals each face has its own zero, its vacuum level, so a change of binding energy between faces includes that of their potentials, and spectra wouldn't show it as it stands. Members can differ in their site and coverage, and their own records have the known errors."], "members": [{"member": "Cl", "note": "1s of surface O bonded to Si, and to Sb of the species; its own record has a doubt; its sort is unchecked against measurements. Its energy was slow to settle, probably as electrons drifted into a level that the hole pulls down, so every functional's value may include some or all of that transfer.", "HSE06": -0.88, "PBEsol": -0.72}, {"member": "NMe₂", "note": "1s of surface O bonded to Si, and to Sb of the species; its own record has a doubt; its sort is unchecked against measurements. Its energy was slow to settle, probably as electrons drifted into a level that the hole pulls down, so every functional's value may include some or all of that transfer.", "HSE06": -1.23, "PBEsol": -1.07}, {"member": "OEt", "note": "1s of surface O bonded to Si, and to Sb of the species; its own record has a doubt; its sort is unchecked against measurements. Its energy was slow to settle, probably as electrons drifted into a level that the hole pulls down, so every functional's value may include some or all of that transfer.", "HSE06": -1.09, "PBEsol": -0.91}]}, {"quantity": "C 1s binding energy from the clean face's vacuum level, in eV", "methods_and_checks": ["Plane-wave PAW DFT in VASP 6.6.1, as the difference of total energies with and without a core hole, corrected on a surface for the hole's periodic images. Each functional takes the same structure, which r²SCAN+rVV10 in our DFT code relaxed, mostly from a learned potential's proposal. Each element's binding energies are tied to one measured line, so the functionals' agreement on their size shows little, and it's their changes between members that test them. The runs have a frozen core, and on our test molecules r²SCAN's 2p shifts of Al, Si, P and S were on average 6 to 7% larger than all-electron PySCF's, by up to 0.6 eV, and some metals' were off by as large a share or more. A small shift whose initial- and final-state parts nearly cancel can be off by a larger one. A member with unlike atoms of an element gives the sort that its note names. Unless the quantity names an element, that atom can be of another element from one member to the next, as the one that binds comes first. Outside metals each face has its own zero, its vacuum level, so a change of binding energy between faces includes that of their potentials, and spectra wouldn't show it as it stands. Members can differ in their site and coverage, and their own records have the known errors."], "members": [{"member": "NMe₂", "note": "1s of C in C2H6NSb, bonded to 3 H and N; its own record has a doubt; its sort is unchecked against measurements. Its energy was slow to settle, probably as electrons drifted into a level that the hole pulls down, so every functional's value may include some or all of that transfer.", "HSE06": 290.88, "PBEsol": 290.96}, {"member": "OEt", "note": "1s of C in C2H5OSb, bonded to 2 H, O and C; its own record has a doubt; its sort is unchecked against measurements. Its energy was slow to settle, probably as electrons drifted into a level that the hole pulls down, so every functional's value may include some or all of that transfer.", "HSE06": 291.45, "PBEsol": 291.61}]}]}